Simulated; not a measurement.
{"series": "Sr on Ta's site in different crystals", "what_changes": "the host, in order of its band gap", "about": "These values are gathered from the members' own records, and the series may have further members that aren't given here. A pair of members is compared in the methods that have both. The methods disagree on it if two put it in opposite orders, each by more than any stated margin, and it's otherwise too close to tell if one is within that margin. Signs are counted likewise. A percentage is null where the mean size is within the margin. Agreement between methods doesn't show that they're right.", "quantities": [{"quantity": "the donor level, at which it stops being positive, in eV below the conduction-band bottom", "methods_and_checks": ["Each member is one guest atom in a supercell at one k-point, corrected for the cell's size, and usually by a larger cell in r²SCAN, which in narrow gaps has four. With VASP its structures were searched for in PBEsol and relaxed in r²SCAN, with rVV10 where that is named. The hybrids HSE06 and DD-RSH-CAM, in our DFT code, start mainly from those and from each other's, and r²SCAN's levels are set against HSE06's band edges, so the three aren't independent. Spin–orbit coupling is left out. Where an element has several sites, members may be on different ones. A value that isn't settled is left out, and the members' own records have further doubts. On 104 measured levels r²SCAN was 14% of the gap off on average, which passed our mark. It missed on 3d metals on a site and in Ge. On 105 measured levels HSE06 was 13% of the gap off on average, which passed our mark. It missed on 3d metals on a site, on interstitials and in Ge. On 98 measured levels DD-RSH-CAM was 16% of the gap off on average, which passed our mark. It missed on 3d metals on a site, on interstitials, in Ge, on single acceptors, on interstitial hydrogen and on 3d metals. The tests of the method as it's run here weren't blind: the calculation, and our rules for which values count, were refined after results on those cases had been seen, though nothing was fitted to them. In earlier blind tests against measurement, all three passed our mark on hydrogen and missed it on single donors, and r²SCAN passed it on 3d metals and missed it on single acceptors. A level in the gap is never negative, so the tally of signs says nothing here."], "members": [{"member": "Ta3N5 (Cmcm)", "note": "It isn't settled in HSE06 and DD-RSH-CAM.", "r²SCAN": 1.91}, {"member": "Ta2O5 (C2/c)", "note": "It was also given starting structures that our other runs suggested, which other members may have lacked.", "r²SCAN": 3.59, "HSE06": 3.37, "DD-RSH-CAM": 3.65}, {"member": "LiTaO3 (R3c)", "note": "It is (+1/−3) in HSE06 and DD-RSH-CAM. It isn't settled in r²SCAN.", "HSE06": 3.65, "DD-RSH-CAM": 3.95}]}, {"quantity": "the acceptor level, at which it turns negative, in eV above the valence-band top", "methods_and_checks": ["Each member is one guest atom in a supercell at one k-point, corrected for the cell's size, and usually by a larger cell in r²SCAN, which in narrow gaps has four. With VASP its structures were searched for in PBEsol and relaxed in r²SCAN, with rVV10 where that is named. The hybrids HSE06 and DD-RSH-CAM, in our DFT code, start mainly from those and from each other's, and r²SCAN's levels are set against HSE06's band edges, so the three aren't independent. Spin–orbit coupling is left out. Where an element has several sites, members may be on different ones. A value that isn't settled is left out, and the members' own records have further doubts. On 104 measured levels r²SCAN was 14% of the gap off on average, which passed our mark. It missed on 3d metals on a site and in Ge. On 105 measured levels HSE06 was 13% of the gap off on average, which passed our mark. It missed on 3d metals on a site, on interstitials and in Ge. On 98 measured levels DD-RSH-CAM was 16% of the gap off on average, which passed our mark. It missed on 3d metals on a site, on interstitials, in Ge, on single acceptors, on interstitial hydrogen and on 3d metals. The tests of the method as it's run here weren't blind: the calculation, and our rules for which values count, were refined after results on those cases had been seen, though nothing was fitted to them. In earlier blind tests against measurement, all three passed our mark on hydrogen and missed it on single donors, and r²SCAN passed it on 3d metals and missed it on single acceptors. A level in the gap is never negative, so the tally of signs says nothing here."], "members": [{"member": "Ta2O5 (C2/c)", "note": "It was also given starting structures that our other runs suggested, which other members may have lacked.", "r²SCAN": 1.4, "HSE06": 1.46, "DD-RSH-CAM": 2.18}, {"member": "LiTaO3 (R3c)", "note": "It is (+1/−3) in HSE06 and DD-RSH-CAM. It isn't settled in r²SCAN.", "HSE06": 1.77, "DD-RSH-CAM": 2.59}], "agreement": {"margin": 0.05, "all methods": {"on_each_member's_sign": {"agree": 2, "disagree": 0}, "on_each_pair's_order": {"agree": 1, "disagree": 0}}, "DD-RSH-CAM against HSE06": {"on_each_member's_sign": {"agree": 2, "disagree": 0}, "on_each_pair's_order": {"agree": 1, "disagree": 0}, "mean_difference": 0.77, "mean_absolute_difference_as_percent_of_the_mean_size": 47.7, "mean_absolute_difference_in_changes_between_members_as_percent_of_their_mean_size": 32.3}}}, {"quantity": "formation energy from the elements at 0 K, with the Fermi level in mid-gap, in eV", "methods_and_checks": ["The guest comes from its element at 0 K, and any atom that it replaces returns to its own, so no compound limits their chemical potentials. The Fermi level is in the middle of HSE06's gap, and each method has its own lowest charge there. The elements have r²SCAN's structures and magnetic orders in each method, but for weak moments and moves worth under 0.05 eV, and any change that r²SCAN found in a larger supercell is added in each. Unless it's noted otherwise, the r²SCAN and rev-vdW-DF2 values are VASP's, shifted by our DFT code's difference from it on single points in r²SCAN. The HSE06 value comes from the same code and supercells as its levels, with no dispersion forces. The rev-vdW-DF2 value comes from single points in VASP on r²SCAN's structures and spins, at each charge within 0.5 eV of the lowest in r²SCAN. HSE06's and rev-vdW-DF2's formation energies haven't been checked against measurements."], "members": [{"member": "Ta2O5 (C2/c)", "note": "HSE06's value rests on elemental Ta, and a hybrid is poorly suited to a metal with partly filled d bands. It was also given starting structures that our other runs suggested, which other members may have lacked.", "r²SCAN": 5.41, "HSE06": 5.65, "rev-vdW-DF2": 5.02}, {"member": "LiTaO3 (R3c)", "note": "HSE06's value rests on elemental Ta, and a hybrid is poorly suited to a metal with partly filled d bands.", "r²SCAN": 5.91, "HSE06": 6.1, "rev-vdW-DF2": 5.54}], "agreement": {"margin": 0.1, "all methods": {"on_each_member's_sign": {"agree": 2, "disagree": 0}, "on_each_pair's_order": {"agree": 1, "disagree": 0}}, "HSE06 against r²SCAN": {"on_each_member's_sign": {"agree": 2, "disagree": 0}, "on_each_pair's_order": {"agree": 1, "disagree": 0}, "mean_difference": 0.215, "mean_absolute_difference_as_percent_of_the_mean_size": 3.8, "mean_absolute_difference_in_changes_between_members_as_percent_of_their_mean_size": 10.0}, "rev-vdW-DF2 against r²SCAN": {"on_each_member's_sign": {"agree": 2, "disagree": 0}, "on_each_pair's_order": {"agree": 1, "disagree": 0}, "mean_difference": -0.38, "mean_absolute_difference_as_percent_of_the_mean_size": 6.7, "mean_absolute_difference_in_changes_between_members_as_percent_of_their_mean_size": 4.0}}}]}